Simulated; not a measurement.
{"formula": "CuMnFeTe3", "space_group": "P2_1/m", "property": "plasma frequency and Fermi velocity", "method": {"name": "r²SCAN+rVV10", "program": "The DFT code and BoltzTraP2 26.3.1", "known_error": "In our tests on 28 metals, its plasma frequencies missed the measured ones by 13% in the median and were mostly too high, most of all in the magnets Fe and FeSn, at 1.7 and 2.6 times the measured."}, "notes": ["BoltzTraP2 interpolated the bands from 523 irreducible k-points. The sums over the Fermi surface are at 300 K, without spin–orbit coupling. The plasma frequency is Drude's, unscreened. All electrons are taken to have one mean free path λ, which isn't calculated. Correlations that make electrons heavier are left out.", "These are the figures of the magnetic order that is given, and can change much with that order.", "The remaining notes are on the crystal's structure and ground state.", "r²SCAN+rVV10 can give a metal moments that are too large, or that the real one lacks, and can choose the wrong order."], "values": {"plasma_frequency_eV": 2.37, "rms_fermi_velocity_1e5_m_per_s": 3.88, "resistivity_times_mean_free_path_1e-16_ohm_m2": 37.1, "lowest_plasma_frequency_eV": 1.03, "highest_plasma_frequency_eV": 3.57, "resistivity_times_mean_free_path_along_best_axis_1e-16_ohm_m2": 18.4, "resistivity_times_mean_free_path_along_worst_axis_1e-16_ohm_m2": 137, "spin_polarisation_of_current_percent": 17}, "structure": {"cell": {"a": 7.708, "b": 3.731, "c": 10.372, "beta": 104.27}, "sites": [["Cu", "2e", 0.0866, 0.25, 0.0804], ["Mn", "2e", 0.7334, 0.25, 0.7058], ["Fe", "2e", 0.5388, 0.25, 0.4301], ["Te", "2e", 0.0837, 0.25, 0.8293], ["Te", "2e", 0.2177, 0.25, 0.4914], ["Te", "2e", 0.4347, 0.25, 0.1728]], "relaxed_in": "r²SCAN+rVV10", "starting_structure": "a calculated one from the Open Quantum Materials Database"}, "ground_state": {"method": "r²SCAN+rVV10", "program": "dft", "energy_above_hull_meV_per_atom": 45, "magnetic_order": "ferrimagnetic"}, "notes_on_the_results": {"notes": ["The plasma frequency is 3.57 eV along b, 1.76 at 9° from the normal to the ab plane and 1.03 at 9° from a, with a root mean square of 2.37.", "The resistivity times λ is 18.4 × 10⁻¹⁶ Ω m² along b, 52.4 at 7° from the normal to the ab plane and 137 at 7° from a, with a harmonic mean of 37.1.", "The mean plasma frequency is 1.81 eV for the majority spin and 1.53 eV for the minority spin, which add in squares. In these sums the two spins have 0.23 and 0.12 states per eV and atom, with root-mean-square velocities of 3.63 and 4.32 × 10⁵ m/s. With one relaxation time, the current's spin polarisation is 17%, in favour of the majority spin."]}, "run_times": {"this_property": ["r²SCAN+rVV10 single point with band energies, 6 runs (12 atoms, 336 k-points, spin-polarised): from 36 s (bands at 84 k-points) to 75 s (bands at 320 k-points) on 16 vCPUs (AMD EPYC), summing to 5.8 min.", "BoltzTraP2, band interpolation and Boltzmann transport, 3 runs (12 atoms, 13 bands): from 5 s (84 irreducible k-points) to 6 s (523 irreducible k-points) on 4 vCPUs (AMD EPYC), summing to 16 s.", "Together these used 94 vCPU-minutes."]}}